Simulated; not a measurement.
{"material": "amorphous SiO₂/largely crystalline HfO₂ with an oxide layer of 75% Tc and 25% B", "family": "dipole layers between amorphous silica and largely crystalline hafnia", "design": {"dopant": "B", "codopant": "Tc", "share": 75}, "added_cations_1e14_per_cm2": {"B": 1.81, "Tc": 5.44}, "method": "Learned potentials made this structure. NEP89 quenched the two films, and PET-MAD relaxed them, and then, with every mass set to 25 u, melted the middle of the stack at 5000 K, held it at 3200 K for 4.5 ps, cooled it to 1400 K in 9 ps and then to 100 K, and relaxed it. r²SCAN at 500 eV (PAW, Γ point, dipole correction) then relaxed it for up to 12 steps, towards 0.12 eV/Å. Atoms tagged 0 stayed where the potentials put them, and those tagged 2 moved as one body. The undoped stacks' and crystalline oxides' values were calculated beforehand in the DFT code, with the same PAW files. A threshold shift is the vacuum step of a blank, which is the same stack with a layer of HfO₂, less this stack's. In trials with Tc alone, no chain of bonds joined the silica to the hafnia in 8 of 11 cells. The shift of such a cell is that of two separate faces with the oxide between them, and not of a bonded gate stack.", "check_against_measurements": "This method missed its check: for six elements, differences between mean shifts were 0.32 V off, where 0.25 was allowed and predicting no change gives 0.44. That supports a large change's direction, and not its size. The other quantities are unchecked. No measured shift was compared for B. No measured shift was compared for Tc.", "limits": "There is no silicon channel, gate metal or fixed charge, and the layer was put at the interface by hand. The potentials have no explicit long-range electrostatics. PET-MAD's energies favour large dipoles more than r²SCAN's do, so it probably exaggerates differences between layers. The slab's free faces can set its gap. The melt's height is fixed by an assumed volume for each oxide, which the added thickness mostly repeats.", "note": "This is one small glass. Its step scatters from glass to glass by 0.6 to 1.2 V, depending on the layer, so only the mean of many is a prediction. A state's shares are as the DFT code divides it among the atoms, and another division would give other shares.", "zero_of_the_shifts": "The blank only adds HfO₂ to HfO₂, which should shift nothing, yet its vacuum step lies 0.26 ± 0.05 V from that of the stack with no layer, for an unknown cause. So the zero of these shifts is unsure by about that much, and those from the blank were mostly more negative than the measured ones.", "r2SCAN": {"vacuum_step_hafnia_less_silica_eV": -1.629, "slab_gap_eV": 1.351, "highest_filled_state_shares": {"Si": 0.0, "O": 0.95, "Hf": 0.05, "B": 0.0, "Tc": 0.0}, "lowest_empty_state_shares": {"Si": 0.0, "O": 0.51, "Hf": 0.01, "B": 0.0, "Tc": 0.49}, "threshold_shift_V": 0.024, "largest_force_left_eV_per_angstrom": 1.572, "dopants": {"B": {"effective_coordination_number": 2.34, "oxygen_bond_angstrom": 1.303, "share_of_its_oxygens_on_Si": 0.0, "share_of_its_oxygens_on_Hf": 0.4}, "Tc": {"effective_coordination_number": 3.84, "oxygen_bond_angstrom": 1.712, "share_of_its_oxygens_on_Si": 0.0, "share_of_its_oxygens_on_Hf": 0.3}}, "Si_O_Si_bridges": 48, "oxygens_on_one_Si": 0, "O_O_bonds": 0}, "structure_from_the_learned_potentials": {"cell_angstrom": [10.5, 10.5, 32.0], "elements": "Si Si O O Si O O Si O Si Si Si O O O O Si Si O O O O Si O O O O O Si O Si O O O O O Si O Si O Si O O O O O O O O O Si O Si Si Si Si O Si O O O O O Si Si O O O O O O Si O Hf O Hf O O O O O O O O O Hf O Hf Hf O O O O O O Hf Hf O Hf Hf O O O O O O Hf Hf O Hf Hf Hf O O Hf O Hf O O Hf O Hf O O Hf Hf O Hf O O O O O O Hf O O O O Hf O Hf O O O O O O O O O O O O B Tc O O B Tc Tc Tc O O O O O Tc O O O O O Tc O O", "tags": "01100001000110100010110101011010010101101011100000010111000111101101010122212111112121121221121211112112222111212221222222221211222111221122111111111111111111111111111111111111", "positions_angstrom": [[4.136, 7.156, 6.601], [7.418, 10.042, 12.423], [7.764, 2.389, 11.28], [8.192, 3.64, 8.919], [0.783, 10.255, 6.253], [3.46, 0.611, 9.285], [5.888, 6.121, 8.82], [3.974, 6.392, 11.865], [10.328, 5.417, 8.198], [1.398, 2.364, 6.746], [1.23, 7.497, 6.172], [6.873, 7.163, 12.726], [8.573, 9.599, 11.358], [1.045, 3.868, 6.322], [2.616, 2.886, 10.342], [9.166, 0.664, 9.118], [3.33, 0.616, 7.677], [4.938, 7.411, 9.216], [5.308, 6.651, 12.817], [4.761, 0.127, 7.138], [5.907, 2.306, 13.064], [7.894, 6.097, 13.457], [5.347, 4.935, 7.797], [3.601, 0.993, 11.874], [4.253, 4.158, 8.707], [6.996, 8.707, 13.295], [7.31, 9.97, 7.354], [1.048, 6.252, 10.298], [8.988, 8.07, 10.99], [4.71, 5.647, 6.482], [8.659, 3.427, 10.426], [0.608, 2.029, 8.127], [0.932, 1.259, 5.617], [1.142, 0.713, 10.428], [3.703, 7.352, 8.16], [4.074, 4.882, 11.294], [5.804, 9.42, 7.422], [5.174, 2.561, 10.589], [8.909, 4.971, 12.834], [8.168, 1.87, 6.972], [0.014, 1.497, 9.54], [9.794, 10.191, 6.849], [8.0, 0.784, 13.345], [6.086, 0.128, 11.664], [2.428, 6.602, 12.443], [0.265, 6.257, 5.729], [1.03, 7.616, 7.801], [5.348, 8.243, 6.354], [2.071, 10.156, 7.271], [5.714, 8.797, 8.926], [7.937, 3.423, 7.346], [10.141, 2.794, 10.417], [8.584, 0.428, 7.596], [2.674, 1.264, 10.544], [4.037, 3.67, 10.229], [0.85, 6.454, 11.928], [6.418, 3.913, 7.169], [10.377, 4.962, 6.635], [2.784, 7.264, 5.744], [4.258, 7.44, 10.665], [10.242, 7.667, 11.971], [8.634, 4.823, 11.228], [8.445, 3.529, 13.522], [0.256, 6.779, 8.966], [5.183, 1.479, 11.822], [7.554, 7.284, 11.235], [2.973, 2.084, 7.048], [9.517, 7.727, 9.486], [0.846, 8.879, 5.402], [0.03, 5.326, 12.848], [8.918, 4.305, 6.391], [7.553, 2.302, 12.895], [3.573, 0.322, 26.534], [10.193, 7.319, 25.071], [6.059, 2.07, 24.771], [8.717, 5.483, 22.453], [6.057, 5.569, 24.778], [4.689, 7.409, 22.915], [5.069, 3.959, 19.102], [7.094, 2.046, 20.887], [4.994, 5.598, 21.151], [10.294, 9.992, 16.29], [0.808, 9.068, 24.778], [4.6, 9.094, 20.955], [0.805, 5.57, 24.784], [0.719, 7.454, 21.28], [9.948, 3.769, 22.863], [2.28, 2.07, 26.163], [5.922, 0.337, 21.212], [8.821, 3.818, 26.539], [8.782, 2.075, 24.575], [9.054, 6.355, 18.5], [9.894, 0.285, 22.943], [3.535, 2.077, 24.579], [9.914, 3.723, 19.056], [10.192, 3.82, 25.068], [3.216, 2.101, 22.453], [5.595, 0.305, 18.934], [0.655, 3.602, 20.975], [8.476, 2.064, 22.454], [6.058, 9.069, 24.775], [7.371, 3.88, 22.666], [2.947, 6.194, 18.342], [3.533, 9.068, 24.582], [3.571, 3.819, 26.537], [8.779, 5.568, 24.582], [2.279, 5.568, 26.167], [3.26, 9.113, 22.491], [7.378, 0.316, 22.71], [8.487, 9.046, 22.429], [2.279, 9.068, 26.166], [0.667, 0.286, 21.33], [8.822, 0.322, 26.529], [8.82, 7.319, 26.541], [7.528, 9.068, 26.163], [9.907, 7.312, 22.933], [10.196, 0.32, 25.062], [6.38, 3.818, 26.588], [3.53, 5.568, 24.581], [7.53, 2.07, 26.159], [3.57, 7.318, 26.536], [4.946, 0.32, 25.064], [6.382, 0.321, 26.589], [1.13, 3.818, 26.595], [3.402, 5.657, 22.466], [7.528, 5.568, 26.166], [10.224, 5.592, 21.015], [5.861, 3.692, 21.228], [1.133, 0.32, 26.589], [1.13, 7.321, 26.598], [6.38, 7.32, 26.591], [1.847, 1.928, 20.917], [4.67, 0.311, 22.899], [2.12, 0.344, 22.818], [4.942, 3.819, 25.063], [8.782, 9.066, 24.58], [2.17, 3.999, 22.346], [9.884, 9.055, 21.013], [0.808, 2.071, 24.775], [4.943, 7.317, 25.065], [4.641, 3.792, 22.928], [5.856, 7.499, 21.129], [7.443, 7.118, 22.339], [9.858, 1.971, 21.002], [5.532, 2.625, 16.738], [6.241, 6.986, 19.096], [0.643, 9.623, 13.932], [3.402, 1.69, 18.316], [0.716, 7.707, 18.853], [2.436, 6.268, 20.629], [0.46, 0.376, 19.007], [7.107, 9.149, 20.888], [1.871, 9.143, 20.988], [4.601, 2.053, 21.017], [2.458, 5.486, 19.506], [4.211, 10.477, 17.887], [0.585, 5.925, 16.731], [1.987, 4.262, 19.466], [0.253, 9.788, 15.068], [6.09, 7.294, 17.362], [8.573, 4.814, 18.923], [4.312, 3.144, 17.754], [2.117, 7.322, 22.784], [7.623, 4.908, 20.449], [2.97, 9.546, 18.523], [0.486, 2.199, 16.914], [7.581, 7.53, 16.631], [10.198, 0.875, 17.553], [5.161, 8.75, 17.23], [7.587, 4.269, 17.685], [8.601, 1.247, 17.859], [4.112, 0.277, 16.229], [5.306, 6.034, 16.576], [1.564, 7.036, 17.511], [3.286, 4.093, 16.836], [2.051, 8.177, 16.38]]}, "structure_after_r2SCAN": {"cell_angstrom": [10.5, 10.5, 32.0], "elements": "Si Si O O Si O O Si O Si Si Si O O O O Si Si O O O O Si O O O O O Si O Si O O O O O Si O Si O Si O O O O O O O O O Si O Si Si Si Si O Si O O O O O Si Si O O O O O O Si O Hf O Hf O O O O O O O O O Hf O Hf Hf O O O O O O Hf Hf O Hf Hf O O O O O O Hf Hf O Hf Hf Hf O O Hf O Hf O O Hf O Hf O O Hf Hf O Hf O O O O O O Hf O O O O Hf O Hf O O O O O O O O O O O O B Tc O O B Tc Tc Tc O O O O O Tc O O O O O Tc O O", "tags": "01100001000110100010110101011010010101101011100000010111000111101101010122212111112121121221121211112112222111212221222222221211222111221122111111111111111111111111111111111111", "positions_angstrom": [[4.136, 7.156, 6.601], [7.406, 10.029, 12.432], [7.777, 2.37, 11.28], [8.192, 3.64, 8.919], [0.783, 10.255, 6.253], [3.46, 0.611, 9.285], [5.888, 6.121, 8.82], [3.983, 6.371, 11.864], [10.328, 5.417, 8.198], [1.398, 2.364, 6.746], [1.23, 7.497, 6.172], [6.882, 7.143, 12.729], [8.584, 9.591, 11.395], [1.045, 3.868, 6.322], [2.62, 2.878, 10.344], [9.166, 0.664, 9.118], [3.33, 0.616, 7.677], [4.938, 7.411, 9.216], [5.323, 6.619, 12.811], [4.761, 0.127, 7.138], [5.904, 2.299, 13.047], [7.914, 6.092, 13.472], [5.347, 4.935, 7.797], [3.6, 0.994, 11.873], [4.253, 4.158, 8.707], [6.976, 8.691, 13.301], [7.31, 9.97, 7.354], [1.048, 6.246, 10.3], [9.012, 8.069, 11.014], [4.71, 5.647, 6.482], [8.663, 3.415, 10.42], [0.608, 2.029, 8.127], [0.932, 1.259, 5.617], [1.139, 0.706, 10.418], [3.703, 7.352, 8.16], [4.077, 4.862, 11.297], [5.804, 9.42, 7.422], [5.181, 2.552, 10.58], [8.909, 4.954, 12.833], [8.168, 1.87, 6.972], [0.016, 1.494, 9.536], [9.794, 10.191, 6.849], [7.98, 0.771, 13.358], [6.084, 0.116, 11.664], [2.436, 6.581, 12.446], [0.265, 6.257, 5.729], [1.03, 7.616, 7.801], [5.348, 8.243, 6.354], [2.071, 10.156, 7.271], [5.714, 8.797, 8.926], [7.937, 3.423, 7.346], [10.148, 2.795, 10.414], [8.584, 0.428, 7.596], [2.666, 1.253, 10.544], [4.039, 3.657, 10.221], [0.86, 6.433, 11.925], [6.418, 3.913, 7.169], [10.377, 4.962, 6.635], [2.784, 7.264, 5.744], [4.268, 7.419, 10.669], [10.269, 7.667, 12.003], [8.618, 4.805, 11.236], [8.438, 3.514, 13.527], [0.256, 6.779, 8.966], [5.178, 1.467, 11.808], [7.582, 7.276, 11.25], [2.973, 2.084, 7.048], [9.536, 7.73, 9.511], [0.846, 8.879, 5.402], [0.028, 5.307, 12.836], [8.918, 4.305, 6.391], [7.548, 2.29, 12.887], [3.908, 1.044, 25.813], [10.527, 8.042, 24.35], [6.394, 2.792, 24.05], [9.084, 6.206, 21.731], [6.391, 6.291, 24.057], [5.033, 8.118, 22.187], [5.63, 4.712, 18.23], [7.452, 2.753, 20.168], [5.338, 6.305, 20.393], [10.514, 10.64, 15.585], [1.142, 9.79, 24.057], [4.947, 9.817, 20.235], [1.14, 6.293, 24.063], [1.079, 8.177, 20.576], [10.299, 4.498, 22.128], [2.614, 2.793, 25.442], [6.277, 1.062, 20.535], [9.156, 4.541, 25.818], [9.117, 2.797, 23.854], [9.398, 7.212, 17.79], [10.233, 1.014, 22.208], [3.87, 2.799, 23.858], [10.33, 4.535, 18.32], [10.527, 4.542, 24.347], [3.575, 2.823, 21.717], [5.87, 1.001, 18.192], [1.03, 4.322, 20.239], [8.838, 2.784, 21.73], [6.392, 9.791, 24.054], [7.719, 4.608, 21.935], [3.325, 6.905, 17.635], [3.868, 9.79, 23.861], [3.905, 4.542, 25.816], [9.114, 6.291, 23.861], [2.613, 6.291, 25.446], [3.596, 9.836, 21.77], [7.72, 1.04, 22.003], [8.839, 9.766, 21.711], [2.613, 9.79, 25.445], [1.017, 1.008, 20.61], [9.156, 1.044, 25.808], [9.154, 8.042, 25.82], [7.862, 9.79, 25.442], [10.252, 8.027, 22.21], [10.53, 1.042, 24.341], [6.715, 4.541, 25.867], [3.865, 6.291, 23.86], [7.864, 2.793, 25.438], [3.905, 8.041, 25.815], [5.28, 1.042, 24.343], [6.717, 1.044, 25.868], [1.465, 4.54, 25.874], [3.751, 6.368, 21.745], [7.862, 6.29, 25.445], [10.579, 6.329, 20.269], [6.239, 4.422, 20.507], [1.467, 1.043, 25.868], [1.464, 8.044, 25.877], [6.714, 8.042, 25.87], [2.209, 2.64, 20.174], [5.008, 1.053, 22.172], [2.463, 1.07, 22.088], [5.276, 4.542, 24.342], [9.116, 9.788, 23.859], [2.523, 4.713, 21.618], [10.234, 9.764, 20.299], [1.142, 2.794, 24.054], [5.277, 8.04, 24.344], [4.996, 4.519, 22.195], [6.198, 8.221, 20.44], [7.79, 7.828, 21.609], [10.218, 2.709, 20.265], [6.198, 3.47, 15.786], [6.674, 7.704, 18.43], [0.876, 10.485, 13.217], [3.911, 2.671, 17.186], [1.121, 8.473, 18.069], [2.78, 6.979, 19.916], [0.656, 1.05, 18.292], [7.446, 9.877, 20.18], [2.224, 9.863, 20.252], [4.961, 2.802, 20.264], [2.844, 6.192, 18.801], [4.552, 11.368, 17.062], [0.959, 6.56, 16.075], [2.41, 4.956, 18.731], [0.462, 10.565, 14.343], [6.462, 8.277, 16.78], [8.991, 5.63, 18.172], [4.984, 4.083, 16.75], [2.462, 8.04, 22.07], [8.03, 5.615, 19.7], [3.108, 10.666, 17.534], [0.783, 2.812, 16.169], [7.835, 9.119, 16.255], [10.437, 1.536, 16.825], [5.087, 9.321, 16.79], [8.048, 5.072, 16.916], [8.855, 1.994, 17.086], [4.861, 0.921, 15.428], [6.183, 6.972, 15.722], [1.947, 7.72, 16.769], [4.091, 5.17, 15.846], [2.432, 8.794, 15.577]]}, "run_times": ["melt and quench of 2 cells with the learned potential PET-MAD, 64 runs (176 atoms): 3,810 to 7,221 s each on 4 vCPUs (AMD EPYC).", "r²SCAN relaxation, 127 runs (176 atoms): 197 to 989 s each on 16 vCPUs (AMD EPYC, Intel Xeon).", "HSE06 single point, 3 runs (176 atoms): 1,290 to 1,454 s each on 16 vCPUs (AMD EPYC, Intel Xeon)."]}